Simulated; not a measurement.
{"formula": "Ba3Lu4O9", "space_group": "R3", "property": "point defect", "of": {"defect": "N on O's site", "site": ["O", "9b", 0.1134, 0.7646, 0.4683]}, "method": {"name": "r²SCAN supercell at one k-point, searched from several starting structures in PBEsol, corrected for its size, and set against HSE06's band edges", "program": "VASP 6.6.1, with our DFT code for the band edges and the permittivity, and pydefect 0.10.1 for the correction", "known_error": "Twenty-four acceptors' levels were 0.26 eV from measured ones on average, and mostly too deep; formation energies were 0.5 eV off for Schottky and Frenkel pairs, nearly all in halides, and a like calculation of neutral oxygen vacancies was 0.8 eV off."}, "notes": ["The remaining notes are on the crystal's structure and ground state.", "The gap in r²SCAN is typically 20 to 30% too narrow, by our tests."], "caution": "Some of these results are doubtful; see the notes after them.", "values": {"stable_charges": null, "transition_levels": null, "formation_energy_with_fermi_level_at_valence_band_top_eV": null, "formation_energy_with_fermi_level_in_mid_gap_eV": null}, "structure": {"cell": {"a": 5.999, "c": 24.866}, "sites": [["Ba", "3a", 0, 0, 0], ["Ba", "3a", 0, 0, 0.1617], ["Ba", "3a", 0, 0, 0.5829], ["Lu", "3a", 0, 0, 0.2987], ["Lu", "3a", 0, 0, 0.4233], ["Lu", "3a", 0, 0, 0.7373], ["Lu", "3a", 0, 0, 0.8623], ["O", "9b", 0.0009, 0.5412, 0.5808], ["O", "9b", 0.0137, 0.443, 0.0247], ["O", "9b", 0.1134, 0.7646, 0.4683]], "relaxed_in": "r²SCAN", "starting_structure": "a calculated one from the Materials Project"}, "ground_state": {"method": "r²SCAN", "program": "our DFT code", "energy_above_hull_meV_per_atom": 0, "magnetic_order": "none"}, "notes_on_the_results": {"notes": ["Charges from +3 to −1 were calculated, in a supercell of 64 atoms whose images lie 10.8 Å apart. There, at one mean-value k-point, away from Γ, VASP relaxed 118 defect structures with PBEsol, and then, with r²SCAN, the best at each charge that the defect held. A relaxation stops, often at its first step in the second functional, once it is predicted to gain under 4 meV more in the first or 8 meV in the second, and that gain is counted. One that runs out of steps may have up to 50 meV left. The size correction (after Kumagai and Oba) uses a static permittivity of 19 to 45 by axis. Each of three sites of O had its own search through the charges. The numbers here are for the site O3, on which the defect costs least in PBEsol at a charge of −1.", "The band edges are HSE06's, by our DFT code, 5.0 eV apart. Aligned by the mean electrostatic potential, HSE06's valence-band top lies 0.93 eV below r²SCAN's, and its conduction-band bottom 0.14 eV above r²SCAN's, whose gap is 3.92 eV with the supercell's settings. Unless it is said below, a deep level stays put while those edges move, so its depth changes by that edge's shift.", "The defect's levels aren't settled, since r²SCAN puts Lu's 4f levels so high that they make much of the valence-band top, and would take a hole that belongs elsewhere.", "What follows is what came out all the same, and none of it is settled. As the Fermi level rises through the gap, the defect's charge goes from +3 to +2, then 0, then −1. (+3/+2) lies 1.15 eV above the valence-band top and 3.84 eV below the conduction-band bottom. (+2/0) lies 1.48 eV above the valence-band top and 3.52 eV below the conduction-band bottom. It takes more than one electron at once, but there the charge +1 lies 0.05 eV higher, so near that a negative U isn't shown. (0/−1) lies 2.21 eV above the valence-band top and 2.78 eV below the conduction-band bottom.", "At a charge of −1, it has 3 Lu at 2.15 to 2.32 Å and 1 Ba at 2.74 Å, where O had 3 Lu at 2.16 to 2.33 Å and 1 Ba at 2.72 Å. At a charge of 0, with one unpaired electron and 73% of the atoms' spin on one N, it has 3 Lu at 2.23 to 2.45 Å and 1 Ba at 2.76 Å, where O had 3 Lu at 2.16 to 2.33 Å and 1 Ba at 2.72 Å. At a charge of +2, with one unpaired electron and 84% of the atoms' spin on one N and one O, it has 1 O at 1.37 Å, 3 Lu at 2.27 to 2.45 Å and 1 Ba at 2.72 Å, where O had 3 Lu at 2.16 to 2.33 Å and 1 Ba at 2.72 Å, and one O atom has moved 2.2 Å towards the defect's site. At a charge of +3, with two unpaired electrons and 81% of the atoms' spin on one N and one O, it has 1 O at 1.28 Å, 1 Lu at 2.44 Å and 1 Ba at 2.85 Å, where O had 3 Lu at 2.16 to 2.33 Å and 1 Ba at 2.72 Å (of which 2 Lu are now 2.39 to 2.63 Å away), and one O atom has moved 2.0 Å towards the defect's site.", "At a charge of +1 it can rearrange, but the best such structure that was found misses being stable by 0.05 eV where it comes nearest: it has 1 O at 1.58 Å and 3 Lu at 2.21 to 2.40 Å, where O had 3 Lu at 2.16 to 2.33 Å and 1 Ba at 2.72 Å (of which 1 Ba is now 3.07 Å away), and lies 0.4 Å off the site, and one O atom has moved 1.4 Å towards the defect's site.", "Formation energy, not settled: 1.64 eV with the Fermi level in mid-gap (−2.19 eV at the valence-band top and −0.86 eV at the conduction-band bottom), under the conditions of growth that favour the defect most, with chemical potentials, counted from the elements at 0 K, of −1.03 eV for N and −4.47 eV for O, in equilibrium with N₂ gas at 1000 K and 1 bar, solid BaO from the Materials Project and solid LuN from the Materials Project. Where the energy is below zero, the defect would form until it had moved the Fermi level.", "At a charge of 0 the defect can capture an electron from the conduction-band bottom, which frees 2.78 eV. Its luminescence isn't settled, since its levels aren't, so these numbers are only for information. The atoms then move, by 4.1 amu^½ Å in mass-weighted distance, and give 0.95 eV to phonons, so the emission peaks at 1.83 eV. Of that relaxation, 0.39 eV is the correction for the cell's size, mostly for the ions' polarisation beyond it. The motion and its forces are only those within the cell. By the forces that set off that motion, the phonons' mean energy is 43 meV, and so the Huang–Rhys factor is 22. That makes the band 0.48 eV wide at half its height in the cold, and 0.58 eV at 300 K. The two states' parabolas cross 0.88 eV up, which is the classical barrier to capture without light. Any error in HSE06's gap passes into these energies.", "The levels on the other sites are only for information, and are from r²SCAN's energies, counted from HSE06's valence-band top. On O2 it costs 0.02 eV more in mid-gap, and has (+3/+2) at 0.52 eV; (+2/0) at 1.44 eV; (0/−1) at 2.22 eV, though that isn't settled. On O1 it costs 0.28 eV more in mid-gap, and has (+3/+2) at 1.18 eV; (+2/0) at 1.50 eV; (0/−1) at 2.32 eV, though that isn't settled. On O2 the levels aren't settled, since r²SCAN puts Lu's 4f levels so high that they make much of the valence-band top, and would take a hole that belongs elsewhere. On O1 the levels aren't settled, since at a charge of +1 the whole cell rearranged. Started from the same rearrangement, the perfect supercell gains nothing that matters in PBEsol, so the rearrangement is the defect's own, and reaches too far for this cell. So a lower state on another site may have been missed.", "No charge more positive than +3 was calculated, though it may reach one, so a level may be missing, and the formation energy too high. Each charge's spin was chosen at a k-point that splits degenerate levels, and in PBEsol unless another came close there, so a higher one may be the true one. Only the nearest neighbours are listed, so longer bonds may be left out. An element's sites are numbered in the order in which the structure lists them."]}, "run_times": {"this_property": ["Our DFT code, r²SCAN single point (16 atoms, 49 k-points): 20 s on 4 vCPUs (Intel Xeon Platinum 8124M).", "Our DFT code, HSE06 single point with band energies (16 atoms, 25 k-points, bands at 5 k-points): 68 s on 16 vCPUs (AMD EPYC).", "Our DFT code, r²SCAN single point with band energies (16 atoms, 81 k-points, bands at 4 k-points): 38 s on 4 vCPUs (Intel Xeon Platinum 8175M).", "Our DFT code, r²SCAN DFPT Γ-point phonons, permittivity and Born charges with their ground state (16 atoms, 49 k-points, further k-points of its own for the field's response): 44 s on 16 vCPUs (AMD EPYC).", "pydefect, finite-size charge corrections, 123 runs: 1 to 5 s each on 4 vCPUs, summing to 5.3 min.", "Its runs, timed or not, include those on the perfect crystal, and any on an element, but not those behind its hull of competing phases."]}}